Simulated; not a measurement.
{"material": "amorphous Si₉₅Al₅ oxide", "nominal_atomic_percent": {"Al": 1.68, "O": 66.39, "Si": 31.93}, "how_its_cells_were_made": "The learned potential PET-MAD-S 1.6 cooled 6 melts of about 101 atoms (starting temperature 4400 to 4500 K) at 96 to 99 K/ps, with its pressure corrected to DFT's, to 45% of their starting temperature, and then to 300 K in a few ps. VASP, in r²SCAN+rVV10 without spin, then relaxed each glass's atoms and volume at 0 K. Springs kept the hot anions from pairing. So fast a quench leaves more disorder than a real glass has, and the composition may really crystallise or unmix.", "cell": "Number 1 of 6. One cell's values scatter about the glass's.", "atoms_in_the_cell": {"Al": 2, "O": 67, "Si": 32}, "structure": {"method": "A learned potential's quench, last relaxed in r²SCAN+rVV10 by our DFT code.", "cubic_cell_side_angstrom": 11.286, "positions_angstrom": {"Al": [[10.71, 8.67, 4.05], [5.98, 7.22, 0.15]], "O": [[6.63, 5.8, 8.14], [5.44, 3.74, 8.93], [5.31, 4.58, 6.14], [11.21, 4.17, 9.45], [0.23, 10.41, 9.89], [0.28, 10.05, 3.44], [7.51, 11.14, 1.54], [2.97, 4.29, 10.18], [9.62, 7.31, 0.58], [5.8, 3.36, 3.82], [2.89, 6.93, 10.29], [0.32, 0.68, 6.65], [4.49, 10.3, 9.13], [1.82, 5.66, 3.44], [7.4, 2.42, 8.12], [7.69, 3.62, 5.72], [2.72, 0.49, 7.83], [5.14, 8.66, 11.08], [3.16, 2.06, 0.41], [0.99, 3.44, 0.46], [4.9, 1.45, 9.57], [7.51, 10.94, 4.1], [9.72, 10.84, 8.15], [2.82, 3.26, 3.7], [6.74, 10.73, 10.41], [9.37, 8.77, 9.69], [2.59, 1.24, 5.3], [7.67, 1.87, 11.05], [2.76, 7.46, 1.7], [3.95, 5.79, 8.13], [6.05, 6.61, 1.74], [11.16, 7.76, 5.44], [4.25, 9.27, 5.77], [4.43, 11.05, 0.49], [9.67, 3.55, 0.3], [9.5, 10.48, 5.68], [9.35, 11.16, 11.04], [6.82, 5.68, 4.2], [4.34, 5.61, 3.52], [3.39, 0.83, 2.74], [9.6, 6.19, 9.4], [1.84, 10.09, 5.94], [5.23, 5.77, 10.42], [0.09, 6.02, 7.49], [0.02, 8.64, 7.94], [2.42, 8.21, 4.17], [5.58, 7.96, 3.92], [0.84, 8.43, 0.24], [7.63, 4.39, 10.27], [9.76, 0.49, 2.83], [0.9, 1.38, 3.3], [5.46, 1.94, 1.64], [0.19, 7.55, 2.68], [7.2, 3.86, 1.45], [7.03, 9.15, 5.82], [0.36, 0.1, 1.08], [5.4, 7.17, 6.41], [8.98, 8.72, 3.94], [5.2, 1.23, 7.28], [7.77, 2.0, 3.03], [9.37, 4.19, 7.62], [2.14, 7.64, 6.71], [0.82, 6.1, 0.6], [7.43, 7.14, 10.52], [11.05, 1.69, 10.27], [9.29, 1.71, 6.55], [3.22, 4.5, 1.45]], "Si": [[0.04, 0.15, 2.68], [4.11, 1.11, 1.31], [1.86, 7.22, 3.06], [5.2, 10.18, 10.62], [6.38, 4.95, 9.48], [8.24, 9.76, 4.91], [0.5, 7.49, 6.89], [11.13, 7.36, 1.03], [2.59, 3.55, 0.3], [10.49, 9.63, 8.9], [5.82, 2.24, 8.45], [6.43, 4.3, 4.99], [10.39, 5.15, 8.45], [5.72, 6.48, 3.28], [6.51, 2.8, 2.49], [11.04, 3.23, 10.75], [3.09, 4.7, 3.06], [8.98, 7.35, 10.33], [8.45, 3.0, 7.01], [1.88, 0.33, 6.44], [10.03, 0.3, 6.75], [3.69, 5.64, 9.71], [2.0, 7.25, 0.28], [4.23, 0.44, 8.41], [8.07, 3.38, 0.17], [7.81, 0.26, 0.01], [8.17, 0.46, 2.88], [5.61, 8.44, 5.46], [10.93, 0.21, 10.92], [2.43, 1.67, 3.76], [5.29, 5.81, 7.19], [2.7, 8.77, 5.67]]}}, "density": {"method": "The volume that VASP's r²SCAN+rVV10 gave after the learned potential's quench.", "known_error": "It was 4% from the measured density (root mean square) in 45 oxide glasses and dense films.", "g_per_cm3": 2.34}, "thermal_conductivity": {"method": "Calculated by the harmonic theory of Allen and Feldman, in r²SCAN+rVV10 without spin, by our plane-wave PAW DFT code. That relaxed the cell's atoms again at its volume, to 0.003 eV/Å, and found its force constants by perturbation theory, at 500 eV and Γ. They were interpolated to 4×4×4 wavevectors, with the long-ranged forces of the Born charges. A mode's diffusivity sums its couplings to the others by the heat flux, and we gave that sum's delta function a Gaussian's standard deviation of 1.5 meV, which is four spacings of the lower half of the modes. The modes have Bose–Einstein statistics, and the structure is frozen at every temperature. Anharmonicity, the long free paths of sound waves, any electrons' heat and a film's interfaces are left out.", "known_error": "It usually reads low, and it failed its check on films. For about 55 bulk oxide glasses at room temperature, it gave a median 0.8 of the measured value, and 0.65 to 1.1 for eight in ten. About a quarter of those were measured as diffusivities, which we multiplied by our own heat capacities. For 19 oxide and nitride films the median was 0.8 too, but that range was 0.5 to 1.6, and it predicted the changes between one laboratory's films no better than assuming none. In–Zn and In–Ga–Zn oxides read 0.45 to 0.75, and no oxide of Hf or Zr could be checked. Other temperatures are nearly unchecked, and the cold values can be much lower still, as Si₃N₄'s was at 100 K.", "at_300_k_w_per_m_k": 0.942, "along_x_y_and_z_at_300_k_w_per_m_k": [0.926, 0.945, 0.954], "by_temperature_w_per_m_k": {"100 K": 0.445, "150 K": 0.636, "200 K": 0.771, "250 K": 0.868, "300 K": 0.942, "400 K": 1.04, "500 K": 1.11, "600 K": 1.15}}, "dielectric_response": {"method": "Perturbation theory in r²SCAN+rVV10 by our DFT code, on a shifted 2×2×2 mesh, with the ions' part from the harmonic modes at Γ. One soft mode can dominate that part in a cell.", "known_error": "These weren't themselves checked against measurements. In 356 oxide cells both constants were a median 2% above those of a method in VASP, whose static constant erred by about 25% against measured oxides. That one was 1.6 to 1.8 times too high for five of nine films with much La or Zr, and only 0.4 to 0.6 of the four highest measured constants, those of Nb₂O₅, SrTa₂O₆, LaLuO₃ and a bismuth borate.", "electronic_dielectric_constant": 2.22, "static_dielectric_constant": 4.18, "mean_born_charges_e": {"Al": 2.76, "O": -1.61, "Si": 3.21}}, "run_times": ["r²SCAN+rVV10 relaxation, perturbation theory with a field and Allen–Feldman sums in our DFT code (101 atoms): 447 s on 16 vCPUs (AMD EPYC)."]}